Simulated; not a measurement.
{"formula": "TaNiRhPd", "space_group": "Pmmm", "property": "Bader charges", "method": {"name": "r²SCAN, with Bader's analysis of the density", "program": "our DFT code", "known_error": "In our tests on over 100 crystals, our DFT code's and VASP's mean charges of an element differed by 0.01 e in the median, and by about 0.3 e at most, in perchlorates, where our DFT code's match a calculation with all the electrons."}, "notes": ["A Bader charge is not an oxidation state: in a salt it's usually smaller, and in an alloy it also counts how the atoms share the space.", "Our own script averages the atoms' charges, and gives any maximum of the density on a bond between two like atoms of a non-metal or metalloid to those atoms.", "Electrons between the atoms, as in an electride, count as an atom's unless the density has a maximum there.", "The values leave out spin–orbit coupling."], "structure": {"cell": {"a": 3.741, "b": 3.761, "c": 3.961}, "sites": [["Ta", "1a", 0, 0, 0], ["Ni", "1d", 0.5, 0, 0.5], ["Rh", "1f", 0.5, 0.5, 0], ["Pd", "1g", 0, 0.5, 0.5]], "relaxed_in": "r²SCAN", "starting_structure": "a calculated one from the Alexandria database"}, "values": {"mean_charges_e": {"Ta": 1.52, "Ni": -0.19, "Rh": -0.7, "Pd": -0.63}, "mean_basin_volumes_Å3": {"Ta": 12.6, "Ni": 11.8, "Rh": 15.8, "Pd": 15.5}}, "ground_state": {"method": "r²SCAN", "program": "our DFT code", "energy_above_hull_meV_per_atom": 38, "magnetic_order": "none"}, "run_times": {"this_property": ["Our DFT code, r²SCAN single point with Bader charges (4 atoms, 3,718 k-points): 41 s on 4 vCPUs (AMD EPYC)."]}}